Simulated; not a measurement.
{"formula": "Ti2IrSe6", "space_group": "C2/m", "property": "Mössbauer parameters", "of": {"nucleus": "193Ir"}, "method": {"name": "r²SCAN+rVV10", "program": "dft", "known_error": "These runs use's own PAW data, which differ from the ground state's."}, "notes": ["Spin–orbit coupling is left out, which can move the gradients at and beside Ir. In our tests it moved some heavy elements' by next to nothing, and Bi's in Bi₂Se₃ by over half."], "structure": {"cell": {"a": 15.949, "b": 3.555, "c": 7.394, "beta": 111.23}, "sites": [["Ti", "4i", 0.344, 0, 0.6884], ["Ir", "2a", 0, 0, 0], ["Se", "4i", 0.1683, 0, 0.0805], ["Se", "4i", 0.1666, 0, 0.5681], ["Se", "4i", 0.4933, 0, 0.2346]], "relaxed_in": "r²SCAN+rVV10", "starting_structure": "a calculated one from the Alexandria database"}, "values": {"sites": {"Ir": {"isomer_shift_mm_per_s": -0.89, "quadrupole_splitting_mm_per_s": 1.92, "Vzz_1e21_V_per_m2": 12.4, "asymmetry": 0.11, "Vzz_axis": "at 72° to its shortest bond (to Se)"}}}, "ground_state": {"method": "r²SCAN+rVV10", "program": "dft", "energy_above_hull_meV_per_atom": 36, "magnetic_order": "none"}, "notes_on_the_results": {"notes": ["The parameters are for atoms at rest. Velocities are for the γ ray of 73 keV. The splitting has the sign of eQVzz, for the ground level's tabulated quadrupole moment Q of +751 mb (Stone, IAEA, INDC(NDS)-0833, 2021).", "By Löwdin's projections in the DFT code, Ir's d orbitals hold 7.89 electrons, and dxy + dx²−y² − (dxz + dyz)/2 − dz² is +0.03, with z along the axis of Vzz. These counts move charge from anions to cations, so they compare only between sites with like neighbours, and to about 0.03 electron. A positive imbalance makes Vzz more positive, but uneven p orbitals, which aren't counted, often outweigh it.", "The isomer shift is against Ir metal, from the density at the nucleus by a straight line that is fitted to the measured shifts of 7 sites. So few sites make the known error itself unsure, and five of them are complex ions, which we calculated in salts of our own choice."]}, "run_times": {"this_property": ["r²SCAN+rVV10 single point with electric field gradients (9 atoms, 2,112 k-points): 85 s on 16 vCPUs (Intel Xeon).", "r²SCAN+rVV10 single point with electric field gradients on a coarser k-mesh as a check (9 atoms, 1,080 k-points): 2.0 min on 4 vCPUs (Intel Xeon).", "r²SCAN+rVV10 single point (9 atoms, 525 k-points): 22 s on 16 vCPUs (AMD EPYC).", "Together these used 37 vCPU-minutes."]}}